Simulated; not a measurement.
{"formula": "YF3", "space_group": "Pnma", "property": "point defect", "of": {"defect": "interstitial H"}, "method": {"name": "HSE06 supercell at one k-point, with the atoms relaxed from where r²SCAN left them after a search in PBEsol, and corrected for its size, with r²SCAN's changes of energy in a larger supercell of 192 atoms", "program": "VASP 6.6.1, with our DFT code for the band gap and the permittivities, and pydefect 0.10.1 for the correction", "known_error": "Hydrogen's levels were 0.09 eV from measured ones on average in eight semiconductors, though in wide gaps it came out deep where a shallow state is also seen; those tests had no larger supercell and no relaxation in the hybrid."}, "notes": ["Charges from +1 to −1 were calculated, in a supercell of 96 atoms whose images lie 10.3 Å apart. There, at one mean-value k-point, away from Γ, VASP relaxed 23 defect structures with PBEsol, and then, with r²SCAN, the best at each charge that the defect held. A relaxation stops, often at its first step in the second functional, once it is predicted to gain under 4 meV more in the first or 8 meV in the second, and that gain is counted. One that runs out of steps may have up to 50 meV left. The size correction (after Kumagai and Oba) uses a static permittivity of 9.2 to 14.1 by axis.", "Only its likeliest places were calculated, so a lower one may have been missed. Only the nearest neighbours are listed, so longer bonds may be left out.", "The remaining notes are on the crystal's structure and ground state.", "The gap of a halide in r²SCAN is typically 25 to 35% too narrow, by our tests."], "caution": "Some of these results are doubtful; see the notes after them.", "structure": {"cell": {"a": 6.378, "b": 6.862, "c": 4.375}, "sites": [["Y", "4c", 0.1311, 0.25, 0.0621], ["F", "4c", 0.4775, 0.25, 0.912], ["F", "8d", 0.1653, 0.5632, 0.8798]], "relaxed_in": "r²SCAN", "starting_structure": "a measured one from the Crystallography Open Database"}, "values": {"host_band_gap_eV": 10.25, "stable_charges": [1, -1], "transition_levels": [{"charges": "+1/-1", "above_valence_band_eV": 6.6, "below_conduction_band_eV": 3.64}]}, "ground_state": {"method": "r²SCAN", "program": "our DFT code", "energy_above_hull_meV_per_atom": 0, "magnetic_order": "none"}, "notes_on_the_results": {"notes": ["VASP then relaxed the perfect cell and three of the defect's structures in HSE06, on the same lattice. The perfect cell's atoms moved by up to 0.02 Å, which gained 0.03 eV, and the defect's structures were given the same moves beforehand. The valence-band top is the perfect cell's highest level, moved by r²SCAN's step from its k-point to the true top. The gap of 10.25 eV is HSE06's by our DFT code on r²SCAN's structure, less the 0.01 eV by which relaxing narrowed it at the cell's k-point.", "With r²SCAN, VASP also relaxed the states that are stable or nearly so in a larger supercell, of 192 atoms whose images lie 13.7 Å apart, and corrected them likewise. That changed their energies by −0.02 eV at +1, +0.01 eV at 0 and +0.03 eV at −1. HSE06 wasn't run in that cell, and its energies at those charges are given the same changes.", "As the Fermi level rises through the gap, the defect's charge goes from +1 to −1. (+1/−1) lies 6.60 eV above the valence-band top and 3.64 eV below the conduction-band bottom. It takes more than one electron at once (negative U), and there the charge 0 lies 0.93 eV higher.", "Counting from the valence-band top, the study from r²SCAN's energies, in HSE06's gap of 10.26 eV on r²SCAN's structure, has (+1/−1) at 6.53 eV.", "At a charge of +1, it has 2 F at 1.09 to 1.21 Å. At a charge of −1, it has 2 Y at 1.96 to 2.05 Å and 4 F at 2.10 to 2.27 Å.", "The defect's own relaxation in HSE06 gained 0.01 eV at +1, 0.00 eV at 0 and 0.02 eV at −1.", "From H₂ gas at 1000 K and 1 bar, whatever else that would form, H⁺ costs −3.35 eV with the Fermi level at the valence-band top.", "HSE06 often makes so wide a gap too narrow, by a few tenths of an eV or, in the widest, by over 2 eV, so levels may lie further from one edge or both than is given, and one just inside the true gap may be missed."]}, "run_times": {"this_property": ["Our DFT code, r²SCAN single point (16 atoms, 48 k-points): 14 s on 4 vCPUs (Intel Xeon).", "Our DFT code, HSE06 single point with band energies (16 atoms, 45 k-points, bands at 8 k-points): 62 s on 16 vCPUs (AMD EPYC).", "Our DFT code, r²SCAN single point with band energies (16 atoms, 108 k-points, bands at 4 k-points): 7 s on 4 vCPUs (AMD EPYC).", "Our DFT code, r²SCAN DFPT Γ-point phonons, permittivity and Born charges with their ground state (16 atoms, 48 k-points, further k-points of its own for the field's response): 24 s on 16 vCPUs (AMD EPYC).", "pydefect, finite-size charge corrections, 26 runs: 2 to 3 s each on 4 vCPUs, summing to 55 s.", "Its runs, timed or not, include those on the perfect crystal, and the semilocal search for the defect's structures."]}}